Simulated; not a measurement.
{"formula": "BaSrMg2", "space_group": "P4/mmm", "property": "Bader charges", "method": {"name": "r²SCAN, with Bader's analysis of the density", "program": "our DFT code", "known_error": "In our tests on over 100 crystals, our DFT code's and VASP's mean charges of an element differed by 0.01 e in the median, and by about 0.3 e at most, in perchlorates, where our DFT code's match a calculation with all the electrons."}, "notes": ["A Bader charge is not an oxidation state: in a salt it's usually smaller, and in an alloy it also counts how the atoms share the space.", "Our own script averages the atoms' charges, and gives any maximum of the density on a bond between two like atoms of a non-metal or metalloid to those atoms.", "Electrons between the atoms, as in an electride, count as an atom's unless the density has a maximum there."], "caution": "The crystal's structure or ground state is in some doubt; see the notes after the results.", "structure": {"cell": {"a": 6.08, "c": 4.262}, "sites": [["Ba", "1a", 0, 0, 0], ["Sr", "1c", 0.5, 0.5, 0], ["Mg", "2e", 0, 0.5, 0.5]], "relaxed_in": "r²SCAN", "starting_structure": "a calculated one from the Alexandria database"}, "values": {"mean_charges_e": {"Ba": 0.86, "Sr": 1.15, "Mg": -1.0}, "mean_basin_volumes_Å3": {"Ba": 35.8, "Sr": 26.7, "Mg": 47.5}}, "ground_state": {"method": "r²SCAN", "program": "our DFT code", "energy_above_hull_meV_per_atom": 49, "magnetic_order": "none"}, "notes_on_the_results": {"notes": ["The remaining notes are on the crystal's structure and ground state.", "Another structure of this formula, one from Alexandria in space group Fm-3m, lies 10 meV per atom below the crystal."]}, "run_times": {"this_property": ["Our DFT code, r²SCAN single point with Bader charges (4 atoms, 1,408 k-points): 22 s on 4 vCPUs (Intel Xeon)."]}}